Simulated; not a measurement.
{"formula": "Sc2MnIn", "space_group": "P4/mmm", "property": "orbital make-up of the electronic states", "method": {"name": "r²SCAN, with Löwdin's projections of the states", "program": "our DFT code", "known_error": "In our tests on 61 crystals, our DFT code and VASP agreed within 0.05 eV on a centre and 1 point on a share nine times in ten, but another choice of orbitals often changes a share by 10 to 60% of itself, and typically moves a centre by 0.1 eV, or by 0.3 for an early metal's d and 0.7 for a metal's p."}, "notes": ["Our DFT code projects the states on free atoms' orbitals, made orthogonal by Löwdin's method, and our own script averages over energy, so counts and shares are approximate.", "A shell's centre is the mean energy of the middle 80% of its filled states, over all its element's atoms, and its marks are the means around their 10% and 90% points. Its count includes its share of the bonds, so a formally empty shell has one too.", "Energies are from the Fermi level, and states are counted down to −12 eV, or −17 for Sc 3d, In 5s and In 5p. A shell may have gaps between its marks, so its centre is a mean and needn't be a level. Weight in a distant band can pull a mark far out, and the centre too.", "Densities of states are of both spins, and are converged to about 5%, except beside narrow peaks and in dips. Those at the Fermi level are averaged over about 0.1 eV, so beside a steep edge they take in its tail.", "The rest of the states lies in shells that aren't named, such as most elements' outer s, or in no orbital, as between the atoms. Most metals' empty p shells aren't projected on, so their neighbours' counts and shares take in part of that weight.", "The d shell of Sc is wide enough to take in part of the neighbours' states, so its weight in the filled states and at the Fermi level can be too high.", "These states are calculated without spin–orbit coupling, which would split In 5p.", "The remaining notes are on the crystal's structure and ground state.", "r²SCAN can give a metal moments that are too large, or that the real one lacks, and can choose the wrong order."], "caution": "The crystal's structure or ground state is in some doubt; see the notes after the results.", "values": {"filled_shells": {"Sc 3d": {"electrons_per_atom": 1.9, "centre_eV": -1.47, "lower_mark_eV": -3.9, "upper_mark_eV": -0.2}, "Mn 3d": {"electrons_per_atom": 5.5, "centre_eV": -3.1, "lower_mark_eV": -3.7, "upper_mark_eV": -1.2}, "In 5s": {"electrons_per_atom": 1.2, "centre_eV": -5.85, "lower_mark_eV": -7.8, "upper_mark_eV": -2.8}, "In 5p": {"electrons_per_atom": 2.6, "centre_eV": -2.38, "lower_mark_eV": -5.7, "upper_mark_eV": -0.6}}, "states_at_the_fermi_level_per_eV_per_atom": 0.82, "mean_states_per_eV_per_atom_in_ranges_from_the_fermi_level": {"−1.5 to 0 eV": 0.76, "−0.3 to 0 eV": 0.71, "0 to 0.3 eV": 0.84, "0 to 1.5 eV": 0.9}, "shares_at_the_fermi_level_percent": {"Sc 3d": 53, "Mn 3d": 27, "In 5p": 9, "In 5s": 1, "the rest": 10}, "states_at_the_fermi_level_per_eV_per_atom_of_its_element": {"Sc 3d": 0.86, "Mn 3d": 0.87, "In 5s": 0.022, "In 5p": 0.31}}, "structure": {"cell": {"a": 3.425, "c": 7.129}, "sites": [["Sc", "2g", 0, 0, 0.2303], ["Mn", "1c", 0.5, 0.5, 0], ["In", "1d", 0.5, 0.5, 0.5]], "relaxed_in": "r²SCAN", "starting_structure": "a calculated one from the Alexandria database"}, "ground_state": {"method": "r²SCAN", "program": "our DFT code", "energy_above_hull_meV_per_atom": 35, "magnetic_order": "ferromagnetic", "kind_of_order_is_decided_in_this_method": false}, "notes_on_the_results": {"notes": ["Within 1.5 eV of the Fermi level the density of states, per eV and atom and averaged over about 0.1 eV, is highest (1.41) at the upper end of that range. Within 1.5 eV of the Fermi level it is lowest (0.61) at −0.35 eV.", "The remaining notes are on the crystal's structure and ground state.", "The magnetic order is undecided, since the lowest states are too close to rank with confidence."]}, "run_times": {"this_property": ["Our DFT code, r²SCAN single point with density of states (4 atoms, 500 k-points, 3,249-point k-mesh for the density of states, spin-polarised): 51 s on 4 vCPUs (Intel Xeon)."]}}